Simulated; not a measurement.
{"formula": "SrCeCu2Si2", "space_group": "P-3m1", "property": "band gap", "method": {"name": "HSE06, without phonons or spin–orbit coupling, but for the values that name the coupling", "program": "dft", "known_error": "In our three tests on gaps that end in an empty f level, HSE06 without spin–orbit coupling lay 0 to 1.1 eV above the measured optical gap."}, "notes": ["HSE06's band edges were sought on its k-mesh, at points where the ground state's bands lie at or near their edges, and where its own levels pointed to a narrower gap. So a place that symmetry doesn't fix is usually taken from those bands, and is only rough.", "The change that spin–orbit coupling makes to the gap is from HSE06 made self-consistent with it.", "Coordinates of k are in the reciprocal axes of the conventional cell.", "The remaining notes are on the crystal's structure and ground state.", "r²SCAN leaves the 4f electron of trivalent Ce at the Fermi level, which can make an insulator a metal. A partly filled 4f shell has several states in r²SCAN, and a calculation can end in one that is up to 0.1 eV per atom above the lowest."], "caution": "Some of these results are doubtful; see the notes after them.", "values": {"band_gap_eV": 0.11, "gap_type": "indirect", "valence_top_at": "Γ", "conduction_bottom_at": "L", "least_direct_gap_eV": 0.45, "least_direct_gap_at": "near k = (0, 0, 0.37)", "band_gap_with_spin_orbit_eV": 0.0}, "structure": {"cell": {"a": 4.204, "c": 8.191}, "sites": [["Sr", "1a", 0, 0, 0], ["Ce", "1b", 0, 0, 0.5], ["Cu", "2d", "1/3", "2/3", 0.2716], ["Si", "2d", "1/3", "2/3", 0.7203]], "relaxed_in": "r²SCAN", "starting_structure": "a calculated one from the Alexandria database"}, "ground_state": {"method": "r²SCAN", "program": "dft", "energy_above_hull_meV_per_atom": 0, "band_gap_eV": 0.0, "magnetic_order": "none"}, "notes_on_the_results": {"notes": ["With the coupling, the bands touch or nearly do, so any gap is under 0.05 eV.", "The real crystal may still have a narrow gap.", "The remaining notes are on the crystal's structure and ground state.", "The ground state's bands, in r²SCAN, touch or overlap only slightly, and that functional can close a real gap."]}, "run_times": {"this_property": ["HSE06 single point with band energies, 3 runs (6 atoms, 196 k-points): from 93 s (bands at 6 k-points) to 1.9 min (bands at 9 k-points) on 16 vCPUs (Intel Xeon), summing to 5.0 min.", "r²SCAN+SOC single point with band energies (6 atoms, 243 k-points, with a search for the band edges over many further k-points): 9 s on 16 vCPUs (Intel Xeon).", "HSE06+SOC single point with band energies (6 atoms, 196 k-points, bands at 2 k-points): 8.8 min on 16 vCPUs (Intel Xeon).", "Together these used 3.7 vCPU-hours."]}}